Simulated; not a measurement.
{"formula": "Ag2SO4", "space_group": "Fddd", "property": "relaxed structure and ground state", "method": {"name": "HSEsol", "program": "dft", "in_general": "The crystal is relaxed with density functional theory in a plane-wave PAW code, using HSEsol, a hybrid of PBEsol with a quarter of exact exchange at short range, with spin. DFT starts from a learned potential's guess (PET-MAD or PET-OMat) where that lies near the starting structure, and from the starting structure too where the guess goes far. A few collinear magnetic orders are tried wherever a moment survives, and the relaxation keeps the starting symmetry unless such an order lowers it. All this is at 0 K, for perfectly ordered crystals, without zero-point energy, spin–orbit coupling, a Hubbard U or long-range dispersion forces. Here r²SCAN relaxes each crystal first and searches its magnetic orders. HSEsol then relaxes it again on a coarser k-mesh, and its energy is corrected to the usual mesh by the change that r²SCAN shows between the two. In HSE06, where we tested it, that leaves an error of about 2 meV per atom in an insulator, and up to 20 in a metal. Where both functionals give a crystal no moments and a gap of over 0.15 eV, and r²SCAN shows that the coarser mesh displaces its structure, that is corrected in the same way.", "caveats": ["HSEsol keeps HSE06's screening length, which HSE06's authors chose partly by its agreement with 13 solids' measured band gaps, and this crystal may have been among them."]}, "values": {"volume_Å3_per_atom": 13.41, "density_g_per_cm3": 5.52, "formation_energy_eV_per_atom": -0.981, "band_gap_eV": 2.97, "least_direct_gap_eV": 3.22, "magnetic_order": "none"}, "structure": {"origin_choice": 2, "cell": {"a": 5.623, "b": 10.776, "c": 12.393}, "sites": [["Ag", "16f", 0.125, 0.4294, 0.125], ["S", "8a", 0.125, 0.125, 0.125], ["O", "32h", 0.0245, 0.2947, 0.4436]], "relaxed_in": "HSEsol", "starting_structure": "a measured one from the Crystallography Open Database", "before_relaxation": {"space_group": "Fddd", "origin_choice": 2, "cell": {"a": 5.796, "b": 10.224, "c": 12.667}, "sites": [["Ag", "16f", 0.125, 0.4437, 0.125], ["S", "8a", 0.125, 0.125, 0.125], ["O", "32h", 0.0192, 0.2888, 0.4429]]}}, "measured": ["Measured at an unlisted temperature: a = 5.796 Å, b = 10.224 Å and c = 12.667 Å (Brese et al., Journal of Solid State Chemistry, 1990; COD 1509700). The relaxed volume is the same. In the measured cell, the relaxed fractional coordinates put every atom within 0.15 Å of its measured place."], "notes_on_the_results": {"notes": ["Relaxed Ag₂SO₄: space group Fddd, 14 atoms in the primitive cell, 13.41 Å³ per atom, 5.52 g/cm³", "Neighbours: Ag has 6 O (2 at 2.33, 2 at 2.48 and 2 at 2.70 Å) and 2 Ag at 3.05 Å. S has 4 O at 1.48 Å. O has 1 S at 1.48 Å and 3 Ag (1 at 2.33, 1 at 2.48 and 1 at 2.70 Å).", "Formation energy: −0.981 eV per atom, from fcc Ag (space group Fm-3m), orthorhombic S₈ (space group Fddd) and O₂ molecules.", "Magnetism: no moments.", "r²SCAN had relaxed the crystal to 13.68 Å³ per atom.", "Band gap (HSEsol): 2.97 eV, indirect, from a point near k = (0, 0, 0.85) to Γ. The least direct gap is 3.22 eV, at Γ. On this structure r²SCAN's gap is 1.77 eV, and its least direct gap is 2.00 eV. Here k is in the reciprocal axes of the conventional cell."]}, "run_times": {"this_calculation": ["r²SCAN single point, 4 runs (14 atoms): from 7 s (4×4×4 k-mesh, spin-polarised) to 18 s (240 k-points) on 4 vCPUs, summing to 43 s.", "r²SCAN relaxation, 2 runs (14 atoms, 4×4×4 k-mesh): 5 s (2 steps) and 25 s (8 steps) on 4 vCPUs (AMD EPYC).", "HSEsol relaxation (14 atoms, 45 k-points, 6 steps): 6.3 min on 16 vCPUs (Intel Xeon).", "r²SCAN single point with band energies, 3 runs (14 atoms, 4×4×4 k-mesh): from 9 s (bands at 7 k-points) to 16 s (bands at 77 k-points) on 4 vCPUs (Intel Xeon), summing to 35 s.", "HSEsol single point with band energies (14 atoms, 4×4×4 k-mesh, bands at 1 k-point): 25 s on 16 vCPUs (AMD EPYC).", "Together these used 1.9 vCPU-hours."]}}